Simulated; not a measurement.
{"formula": "Mg2ZrCu9", "space_group": "R-3m", "property": "optical response and colour of a metal", "method": {"name": "r²SCAN", "program": "dft", "known_error": "In our tests on 21 metals, its reflectance near 633 nm missed the measured one by 4 percentage points in the median, but by 19 to 28 in copper, TiN and AuAl₂, and in an earlier test by 38 in VN."}, "notes": ["The spectrum is that of independent particles, without local fields or spin–orbit coupling. The free electrons' damping isn't calculated, but taken as 0.1 eV. The transitions between bands are smeared by 0.1 eV, and their lifetimes, which would smooth peaks and dips, are left out.", "A reflectance is a flat surface's at normal incidence, and the colour is that of its mirror reflection in daylight. They and ε are means over polarisations. The film is free-standing and has that mean ε, and the sunlight is AM1.5G. The sphere is far smaller than the wavelength, and a value for a range is a mean over photon energy.", "r²SCAN puts the filled d bands of Cu too high, so any transitions from them begin too low, in a true metal by some tenths of an eV.", "The lowest plasmon is taken as the first energy at which ε₁ rises through zero with an ε₂ under 2, or under 5 if that zero is sharp. The strongest peak of energy loss can lie far higher. Over 8 eV ε₁ often grazes zero, so the plasmon can be many eV wide, and another zero could have counted. Its energy hasn't been tested against measurement."], "structure": {"cell": {"a": 4.882, "c": 23.973}, "sites": [["Mg", "6c", 0, 0, 0.1431], ["Zr", "3a", 0, 0, 0], ["Cu", "3b", 0, 0, 0.5], ["Cu", "6c", 0, 0, 0.3332], ["Cu", "18h", 0.1656, 0.8344, 0.2496]], "relaxed_in": "r²SCAN", "starting_structure": "a calculated one from the Alexandria database"}, "values": {"unscreened_plasma_energy_of_free_electrons_eV": 4.32, "least_unscreened_plasma_energy_over_polarisations_eV": 4.15, "polarisation_of_plasmon_and_onset": "along c", "lowest_plasmon_eV": 11.56, "interband_onset_eV": null, "reflectance_percent": {"450 nm": 61, "550 nm": 69, "633 nm": 72, "650 nm": 73}, "permittivity_at_633_nm": {"ε1": -14, "ε2": 14}, "interband_ε2": {"0.5 eV": 174, "0.75 eV": 79, "1 eV": 42, "1.25 eV": 30, "1.5 eV": 20, "2 eV": 14, "3 eV": 7.7, "5 eV": 5.7}, "plasmonic_quality_−ε1/ε2_at_633_nm": 0.98, "colour_CIELAB": {"L*": 86, "a*": 0, "b*": 7, "C*": 7}, "sunlight_absorbed_by_an_opaque_piece_percent": 26, "daylight_through_a_10_nm_film_percent": 30, "width_of_hyperbolic_range_eV": 0.0, "absorption_of_a_small_sphere_in_water_um2_per_um3": {"400 to 700 nm": 22, "700 to 1350 nm": 3.0}, "mean_interband_ε2_from_800_to_2500_nm": 58}, "ground_state": {"method": "r²SCAN", "program": "dft", "energy_above_hull_meV_per_atom": 27, "magnetic_order": "none"}, "notes_on_the_results": {"notes": ["The free electrons' plasma energy is 4.32 eV (4.1 across c and 4.6 along c). The plasmon is given for light polarised along c, where the crystal conducts best. With the transitions between bands, the lowest plasmon lies at 11.56 eV, where that polarisation's ε₁ rises through zero and ε₂, with the free electrons' part, is 1.5.", "For light polarised along c, the ε₂ of the transitions between bands is already over 1 at 0.3 eV, the lowest energy that is looked at, so no onset is given. A clear window, in which it stays under 1 just above the plasmon, is looked for only where the plasmon lies under 5 eV.", "At 633 nm, depending on the polarisation, it reflects 69% across c and 76% along c, a contrast of 7 points.", "The absorption of a small sphere of it in water has no strong, clear peak between 0.5 and 5 eV, but rises to 93 μm² per μm³ by 5 eV. The sphere's plasmon needs ε₁ near −3.5 and a small ε₂."]}, "run_times": {"this_property": ["r²SCAN single point with independent-particle optics (12 atoms, 392 k-points, 160 bands, k·p interpolation between the k-points): 98 s on 4 vCPUs (AMD EPYC)."]}}